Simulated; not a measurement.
{"formula": "BaFeRhAs2", "space_group": "I-4m2", "property": "altermagnetism and spin splitting", "method": {"name": "r²SCAN", "program": "dft", "known_error": "Its classing of a given order agreed with a second analysis for all 137 antiferromagnets in our tests, so it is as sure as the calculated order and structure."}, "notes": ["In the calculated order, spins are opposed in all of the Fe–Fe pairs at 4.11 Å and in none at 5.82 Å. The real crystal's pattern can be another.", "The remaining notes are on the crystal's structure and ground state.", "r²SCAN puts the magnetic metals Cr, Fe and Co too low in energy beside many of their compounds, so one that has been made can seem unstable, most of all where that element is among its competing phases.", "r²SCAN can give a metal moments that are too large, or that the real one lacks, and can choose the wrong order."], "caution": "The crystal's structure or ground state is in some doubt; see the notes after the results.", "structure": {"cell": {"a": 4.113, "c": 12.673}, "sites": [["Ba", "2a", 0, 0, 0], ["Fe", "2c", 0, 0.5, 0.25], ["Rh", "2d", 0, 0.5, 0.75], ["As", "4e", 0, 0, 0.3526]], "relaxed_in": "r²SCAN", "starting_structure": "a calculated one, made by putting other elements into a structure from the Materials Project or the Crystallography Open Database and relaxing it with the learned potential PET-OMat"}, "values": {"is_altermagnet": false, "largest_spin_moment_within_a_sphere_μB": 2.83}, "ground_state": {"method": "r²SCAN", "program": "dft", "energy_above_hull_meV_per_atom": 39, "magnetic_order": "antiferromagnetic"}, "notes_on_the_results": {"notes": ["It isn't an altermagnet, since a translation takes one spin's atoms to the other's, which makes the two spins' bands the same at every k-point. None of the orders that were searched is one.", "The remaining notes are on the crystal's structure and ground state.", "In its magnetic order, a distortion strains the crystal by up to 0.7%, which is averaged out in the structure that is given."]}}